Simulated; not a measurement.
{"formula": "Sr4SbI5", "space_group": "C2/m", "property": "orbital make-up of the electronic states", "method": {"name": "r²SCAN+rVV10, with Löwdin's projections of the states", "program": "our DFT code", "known_error": "In our tests on 61 crystals, our DFT code and VASP agreed within 0.05 eV on a centre and 1 point on a share nine times in ten, but another choice of orbitals often changes a share by 10 to 60% of itself, and typically moves a centre by 0.1 eV, or by 0.3 for an early metal's d and 0.7 for a metal's p."}, "notes": ["Our DFT code projects the states on free atoms' orbitals, made orthogonal by Löwdin's method, and our own script averages over energy, so counts and shares are approximate.", "A shell's centre is the mean energy of the middle 80% of its filled states, over all its element's atoms, and its marks are the means around their 10% and 90% points. Its count includes its share of the bonds, so a formally empty shell has one too.", "Energies are from the valence-band top, and states are counted down to −17 eV. A shell may have gaps between its marks, so its centre is a mean and needn't be a level. Weight in a distant band can pull a mark far out, and the centre too.", "The shares of the highest filled and the lowest empty state are means over any states that are degenerate with them. Those within 0.3 eV can differ, since a flatter band nearby can outweigh that state.", "The rest of the states lies in shells that aren't named, such as most elements' outer s, or in no orbital, as between the atoms. Most metals' empty p shells aren't projected on, so their neighbours' counts and shares take in part of that weight.", "The empty d shell of Sr is projected on for the shares, and not for the counts.", "The d shell of Sr is wide enough to take in part of the neighbours' states, so its weight in the filled states can be too high.", "These states are calculated without spin–orbit coupling, which would split I 5p and Sb 5p.", "The remaining notes are on the crystal's structure and ground state.", "The gap of a halide in r²SCAN+rVV10 is typically 25 to 35% too narrow, by our tests."], "values": {"filled_shells": {"Sb 5s": {"electrons_per_atom": 1.8, "centre_eV": -7.69, "lower_mark_eV": -7.8, "upper_mark_eV": -7.4}, "Sb 5p": {"electrons_per_atom": 5.1, "centre_eV": -0.7, "lower_mark_eV": -1.3, "upper_mark_eV": -0.4}, "I 5p": {"electrons_per_atom": 5.7, "centre_eV": -3.12, "lower_mark_eV": -3.9, "upper_mark_eV": -2.5}}, "shares_within_0.3_eV_of_the_valence_band_top_percent": {"Sb 5p": 68, "Sr 4d": 28, "I 5p": 2, "the rest": 2}, "shares_within_0.3_eV_of_the_conduction_band_bottom_percent": {"Sr 4d": 90, "I 5p": 3, "Sb 5p": 1, "the rest": 6}, "shares_of_the_highest_filled_state_percent": {"Sb 5p": 71, "Sr 4d": 24, "I 5p": 4, "the rest": 1}, "shares_of_the_lowest_empty_state_percent": {"Sr 4d": 93, "I 5p": 1, "the rest": 6}}, "structure": {"cell": {"a": 20.51, "b": 4.753, "c": 9.249, "beta": 105.79}, "sites": [["Sr", "4i", 0.1637, 0, 0.1038], ["Sr", "4i", 0.4959, 0, 0.7586], ["Sb", "2a", 0, 0, 0], ["I", "2c", 0, 0, 0.5], ["I", "4i", 0.3319, 0, 0.1535], ["I", "4i", 0.3281, 0, 0.6488]], "relaxed_in": "r²SCAN+rVV10", "starting_structure": "a calculated one from the Alexandria database"}, "ground_state": {"method": "r²SCAN+rVV10", "program": "our DFT code", "energy_above_hull_meV_per_atom": 8, "magnetic_order": "none"}, "run_times": {"this_property": ["Our DFT code, r²SCAN+rVV10 single point with density of states, 2 runs (10 atoms, 108 k-points, 1,008-point k-mesh for the density of states): 81 to 88 s each on 16 vCPUs (Intel Xeon).", "Of these, the runs added for the analysis of the shells (methods run: r²SCAN+rVV10) used 23 vCPU-minutes.", "Of these, the runs added for the analysis of the band edges (methods run: r²SCAN+rVV10) used 22 vCPU-minutes.", "A calculation may also rest on runs that weren't added for it."]}}